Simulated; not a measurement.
{"formula": "Ca3Cu2Zn2As4", "space_group": "P-3m1", "property": "infrared spectrum", "method": {"name": "r²SCAN, from the harmonic vibrations at Γ and the Born charges", "program": "dft", "known_error": "In our tests of r²SCAN on 200 measured infrared and Raman lines of 41 crystals, half of the frequencies were within 1.6% and nine in ten within 7%, soft ones worst, but no intensity was compared with a measurement."}, "notes": ["By symmetry, the optical modes are 5A1g + 5Eg, seen in Raman spectra alone; and 5A2u + 5Eu, seen in infrared spectra alone.", "Only a few kinds of bond are examined in naming a mode's motion, so it may also stretch others.", "The lines are at their harmonic, transverse frequencies. Stability away from Γ wasn't calculated. Intensities are areas, averaged over directions and for a mole of the formula as it's written. A relative one has the largest as 100, and is null where symmetry forbids the line. Brackets give the direction of the field that is absorbed. Only the main shares of the kinetic energy are given."], "caution": "Some of these results are doubtful; see the notes after them.", "values": {"infrared_active_lines": 10, "strongest_line_cm-1": null}, "structure": {"cell": {"a": 4.155, "c": 14.911}, "sites": [["Ca", "1a", 0, 0, 0], ["Ca", "2c", 0, 0, 0.2661], ["Cu", "2d", "1/3", "2/3", 0.1347], ["Zn", "2d", "1/3", "2/3", 0.5616], ["As", "2d", "1/3", "2/3", 0.3876], ["As", "2d", "1/3", "2/3", 0.8669]], "relaxed_in": "r²SCAN", "starting_structure": "a calculated one from the Open Quantum Materials Database"}, "ground_state": {"method": "r²SCAN", "program": "dft", "energy_above_hull_meV_per_atom": 0, "magnetic_order": "none"}, "notes_on_the_results": {"notes": ["In r²SCAN the least direct gap is only 0.21 eV, under our limit of 0.3 eV, below which the response to a field may not be converged. So the spectrum's numbers are only as calculated, and none but the number of lines counts as a value.", "The second strongest line, at 172 cm⁻¹, is 90% as strong as the strongest, so a small error could make them change places.", "The Born charges, as means over directions and each element's atoms, are 2.55 for Ca, 0.37 for Cu, 1.82 for Zn and −3.01 for As. A line's dipole needn't follow from the mean Born charges, since their principal values run from −0.05 to 0.58 for Cu.", "The remaining notes are on the crystal's structure and ground state.", "In r²SCAN, a gap as narrow as this crystal's is often half the real one, or less."]}, "run_times": {"this_property": ["r²SCAN DFPT Γ-point phonons, permittivity and Born charges with their ground state (11 atoms, 225 k-points, further k-points of its own for the field's response): 2.6 min on 16 vCPUs (AMD EPYC)."]}}